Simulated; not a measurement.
{"formula": "BaSO3", "space_group": "Pm", "property": "Pockels effect", "method": {"name": "r²SCAN perturbation theory for χ⁽²⁾, the Raman tensors, the Born charges and the vibrations at Γ, in a clamped cell at 0 K and at low optical frequency", "program": "The DFT code, with our own scripts for combining those by Veithen, Gonze and Ghosez's formula", "known_error": "In our tests on ten bulk crystals with gaps over 1.5 eV in r²SCAN, a main entry was typically 16% from the measured one and 0.6 to 1.3 times it, but three or four times off against films of AlN and GaN, and other entries were rougher."}, "notes": ["r is in Voigt's notation, with x along a, y along b and z normal to both. Symmetry gives the entries that aren't listed, and all change sign in the inverted crystal.", "Each largest value is over all polarisations of the light and directions of the field. The field's sense, which isn't given, is the one that makes r positive, and its parts' signs follow that.", "A field E changes the refractive index n by −n³rE/2.", "The electrons' and the ions' parts are given for the six largest entries only.", "The remaining notes are on the crystal's structure and ground state.", "The gap in r²SCAN is typically 20 to 30% too narrow, by our tests."], "caution": "The crystal's structure or ground state is in some doubt; see the notes after the results.", "structure": {"cell": {"a": 4.662, "b": 5.49, "c": 6.842, "beta": 107.72}, "sites": [["Ba", "1a", 0, 0, 0], ["Ba", "1b", 0.3023, 0.5, 0.5545], ["S", "1a", 0.7249, 0, 0.4558], ["S", "1b", 0.5004, 0.5, 0.0907], ["O", "1a", 0.3807, 0, 0.4061], ["O", "1b", 0.1924, 0.5, 0.1302], ["O", "2c", 0.4853, 0.279, 0.9504], ["O", "2c", 0.8289, 0.2204, 0.598]], "relaxed_in": "r²SCAN", "starting_structure": "a calculated one from the Alexandria database"}, "values": {"largest_r_pm_per_V": 1.99, "largest_n3r_pm_per_V": 9.83, "largest_n3r_over_the_permittivity_along_the_field_pm_per_V": 1.23, "of_the_largest_r": {"light_polarised": "at θ = 52° from z and φ = 0° from x", "field": "at θ = 66° from z and φ = 0° from x", "electrons_part_pm_per_V": 0.46, "ions_part_pm_per_V": 1.53, "clamped_permittivity_along_the_field": 8.01, "vibrations_that_give_most": [{"frequency_cm-1": 132, "part_pm_per_V": 0.8, "kinetic_energy": "44% on O, 29% on Ba and 27% on S"}, {"frequency_cm-1": 53, "part_pm_per_V": 0.74, "kinetic_energy": "64% on Ba, 20% on O and 16% on S"}, {"frequency_cm-1": 923, "part_pm_per_V": -0.53, "kinetic_energy": "62% on O and 38% on S"}]}, "r_pm_per_V": {"r11": 1.76, "r62": -1.48, "r31": 1.14, "r53": 1.04, "r21": -0.99, "r13": -0.41, "r51": 0.3, "r23": 0.22, "r42": 0.14, "r33": 0.12}, "electrons_parts_pm_per_V": {"r11": 0.64, "r62": -0.45, "r31": 0.28, "r53": 0.28, "r21": -0.43, "r13": -0.1}, "ions_parts_pm_per_V": {"r11": 1.12, "r62": -1.03, "r31": 0.86, "r53": 0.76, "r21": -0.55, "r13": -0.3}, "refractive_indices_for_light_polarised": {"at θ = 9° from z and φ = 0° from x": 1.695, "at θ = 81° from z and φ = 180° from x": 1.714, "along b": 1.735}}, "ground_state": {"method": "r²SCAN", "program": "dft", "energy_above_hull_meV_per_atom": 100, "magnetic_order": "none"}, "notes_on_the_results": {"notes": ["The electrons' response keeps r²SCAN's own gap, which is about 5.0 eV on its k-mesh, though a mesh can miss the band edges. The cell is clamped, as above its acoustic resonances, so the part that a piezoelectric strain adds is left out.", "The product n³r is largest for about the same light and field as r.", "The ratio of n³r to the clamped permittivity along the field is largest for about the same light and field as r.", "The remaining notes are on the crystal's structure and ground state.", "Another structure of this formula, one from the Materials Project in space group P2_1/m, lies 14 meV per atom below the crystal."]}, "run_times": {"this_property": ["r²SCAN DFPT Raman tensors and χ⁽²⁾ with their ground state (10 atoms, 36 k-points, 60-point k-mesh for the density and further k-points of its own for the field's response): 54 s on 16 vCPUs (Intel Xeon).", "r²SCAN DFPT Γ-point phonons, permittivity and Born charges with their ground state (10 atoms, 60 k-points, further k-points of its own for the field's response): 35 s on 16 vCPUs (Intel Xeon).", "Together these used 24 vCPU-minutes."]}}